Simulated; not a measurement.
{"material": "amorphous Hf₇₀Si₁₉Al₁₁ oxide", "family": "amorphous high-κ oxides", "design": {"base": "Hf", "second": "Si", "second_percent": 19, "third": "Al", "third_percent": 11, "fourth": null, "fourth_percent": 0, "nitrogen": 0}, "nominal_atomic_percent": {"Al": 3.74, "Hf": 23.77, "O": 66.04, "Si": 6.45}, "method": "One cell of this glass, which learned potentials quenched from the melt and DFT then relaxed. One cell's values scatter about the glass's. Springs kept the hot anions from pairing. So fast a quench leaves more disorder than a real glass has, and the composition may really crystallise or unmix. VASP then calculated the cells in r²SCAN+rVV10 at one k-point, without spin. A cell counts as relaxed if no force is over 0.15 eV/Å. A learned potential proposes how the ions follow a strain or a field, and directions in which it slides are pinned. That can leave one cell's modulus a fifth too high. The moduli are Voigt's averages, an upper bound. Neighbours are counted within 1.32 times the cation's usual distance to its three nearest anions, and their means are over the cations. The mean bond length averages each kind of bond's median. The formation energy is from the elements' crystals and molecules, whose runs had their own cutoff and k-meshes, with no correction. The electrons' responses are plain r²SCAN's. The spectrum is of independent electrons on a finer mesh, with the empty bands raised by HSE06's shift. Tauc's line is fitted where α is 30,000 to 200,000 per cm, and no gap is given where it ends well below the cells' lowest transitions. The index is at 633 nm, from ε∞ in a finite field, with that spectrum's dispersion.", "check_against_measurements": {"summary": "Against measurements on dense films and bulk glasses of oxides and oxynitrides, this method's mean error, and its root-mean-square error in a change, were: density 1% low and 5% (45 cases); Young's modulus 18% low and 21% (29 cases); index 1% high and 3% (34 cases); dielectric constant κ 3% low and 37% (76 cases); Tauc gap 13% low and 23% (31 cases, and 1 with no value). Over amorphous materials of all sorts, they were 1% high and 2% for 50 bond lengths, and 1% high and 13% for 53 coordination numbers. No formation energy or thermal conductivity was compared.", "properties": {"density": {"bar": "met", "least_change_taken_as_resolved": "12%"}, "Young's modulus": {"bar": "missed, with an error in a change of 21% (23% among films), against a bar of 11% and 64% for predicting no change", "least_change_taken_as_resolved": "26%"}, "refractive index": {"bar": "missed, with an error in a change of 4.1% among films, against a bar of 3.5% and 19% for predicting no change", "least_change_taken_as_resolved": "7%"}, "dielectric constant κ": {"bar": "missed, with an error in a change of 37% (45% among films), against a bar of 15% and 90% for predicting no change", "least_change_taken_as_resolved": "57%"}, "Tauc gap": {"bar": "missed, with an error in a change of 23%, against a bar of 9% and 39% for predicting no change", "least_change_taken_as_resolved": "26%"}, "mean bond length": {"bar": "missed, with an error in a change of 2.7% among films, against a bar of 2% and 22% for predicting no change", "least_change_taken_as_resolved": "4%"}, "mean coordination number": {"bar": "missed, with an error in a change of 13% (15% among films), against a bar of 10% and 69% for predicting no change", "least_change_taken_as_resolved": "17%"}}}, "atoms_in_the_cell": {"Al": 4, "Hf": 24, "O": 66, "Si": 6}, "density_g_per_cm3": 7.499, "youngs_modulus_gpa": 131.71, "mean_coordination": 5.618, "mean_bond_length_angstrom": 2.005, "formation_energy_ev_per_atom": -3.491, "static_dielectric_constant": 13.123, "refractive_index": 1.938, "tauc_gap_ev": 5.681, "bulk_modulus_gpa": 104.768, "shear_modulus_gpa": 51.032, "electronic_dielectric_constant": 3.66, "hse06_gap_between_levels_at_gamma_ev": 5.297, "failures": [], "structure_from_the_learned_potential": {"cubic_cell_side_angstrom": 10.805, "positions_angstrom": {"Al": [[1.272, 7.562, 10.799], [3.844, 8.951, 1.952], [6.846, 8.388, 3.139], [0.791, 5.407, 9.055]], "Hf": [[8.745, 5.6, 7.968], [9.166, 6.364, 0.329], [6.534, 6.15, 5.244], [4.881, 9.956, 8.758], [6.401, 3.074, 8.632], [6.686, 10.021, 6.08], [3.189, 4.513, 10.735], [4.254, 1.361, 5.604], [2.498, 7.941, 7.723], [0.235, 3.741, 5.952], [2.759, 4.254, 3.794], [8.868, 3.786, 3.351], [10.003, 10.689, 0.174], [1.763, 9.728, 4.968], [2.012, 1.96, 8.829], [5.827, 6.06, 1.597], [2.317, 10.236, 10.644], [9.43, 1.175, 7.898], [10.515, 6.651, 3.186], [6.926, 0.557, 10.722], [3.673, 4.275, 7.163], [5.185, 6.297, 8.773], [3.542, 1.885, 1.822], [7.368, 2.44, 5.617]], "O": [[3.32, 0.469, 9.128], [1.64, 5.76, 10.71], [8.835, 7.416, 8.998], [1.955, 3.985, 8.924], [8.081, 6.49, 6.378], [0.809, 0.911, 10.113], [9.662, 9.977, 8.18], [0.335, 2.174, 7.48], [8.776, 8.174, 2.941], [6.862, 6.521, 3.277], [1.705, 1.329, 2.244], [5.321, 8.009, 2.075], [4.035, 2.71, 3.861], [7.651, 2.006, 3.538], [4.811, 8.043, 7.908], [5.71, 1.653, 1.455], [4.627, 4.069, 9.036], [2.509, 7.538, 5.663], [1.702, 6.247, 3.443], [9.426, 5.328, 2.04], [1.279, 2.874, 4.334], [10.682, 5.089, 7.411], [7.119, 9.309, 7.991], [6.099, 1.08, 8.914], [3.183, 0.181, 4.549], [3.23, 6.013, 8.166], [0.101, 8.545, 4.139], [7.23, 6.586, 0.421], [3.122, 8.926, 9.357], [9.898, 5.155, 9.78], [6.947, 5.2, 8.766], [5.56, 2.898, 6.672], [10.716, 7.298, 1.185], [4.952, 4.112, 1.179], [3.071, 2.27, 7.05], [6.115, 0.875, 5.009], [2.583, 3.958, 1.875], [6.99, 2.891, 10.57], [2.567, 8.368, 0.907], [8.779, 10.507, 4.023], [3.089, 8.559, 3.529], [5.195, 5.547, 6.64], [10.476, 10.109, 2.019], [6.501, 8.381, 4.946], [4.115, 5.951, 3.976], [7.282, 4.323, 4.801], [4.88, 10.509, 6.768], [10.222, 5.1, 4.448], [1.78, 9.671, 6.898], [4.517, 6.211, 10.687], [10.168, 2.407, 2.703], [1.002, 7.212, 8.875], [6.644, 10.142, 2.775], [7.199, 4.123, 2.069], [2.228, 4.615, 5.809], [5.686, 9.866, 10.54], [3.62, 10.645, 1.413], [8.829, 1.195, 9.76], [8.367, 9.546, 10.392], [8.361, 0.685, 1.433], [0.47, 0.382, 4.391], [3.088, 2.417, 10.727], [8.087, 0.671, 6.526], [9.403, 2.837, 5.296], [8.179, 3.113, 7.617], [0.554, 9.252, 10.454]], "Si": [[8.512, 9.023, 8.826], [0.623, 1.659, 3.39], [7.767, 0.485, 2.957], [6.284, 3.164, 1.185], [2.935, 7.076, 4.179], [9.793, 9.451, 3.307]]}}, "structure_relaxed_by_dft": {"cubic_cell_side_angstrom": 10.754, "positions_angstrom": {"Al": [[1.27, 7.552, 0.006], [3.892, 8.918, 1.928], [6.885, 8.335, 3.122], [0.772, 5.382, 9.024]], "Hf": [[8.693, 5.449, 7.919], [9.103, 6.379, 0.272], [6.517, 6.153, 5.224], [4.836, 9.912, 8.703], [6.369, 3.055, 8.598], [6.681, 9.994, 6.017], [3.143, 4.47, 10.684], [4.237, 1.364, 5.569], [2.472, 7.902, 7.724], [0.243, 3.72, 5.892], [2.696, 4.237, 3.745], [8.835, 3.809, 3.298], [9.945, 10.655, 0.191], [1.832, 9.617, 4.957], [1.995, 1.949, 8.771], [5.8, 5.987, 1.627], [2.292, 10.234, 10.639], [9.402, 1.166, 7.872], [10.426, 6.694, 3.157], [6.875, 0.499, 10.682], [3.667, 4.275, 7.118], [5.163, 6.271, 8.784], [3.553, 1.889, 1.827], [7.335, 2.453, 5.552]], "O": [[3.273, 0.447, 9.074], [1.621, 5.75, 10.67], [8.784, 7.343, 8.95], [1.927, 3.965, 8.902], [8.059, 6.444, 6.372], [0.763, 0.935, 10.038], [9.622, 9.915, 8.106], [0.348, 2.165, 7.411], [8.821, 8.216, 3.077], [6.913, 6.487, 3.255], [1.688, 1.259, 2.153], [5.331, 7.936, 2.081], [4.025, 2.736, 3.832], [7.587, 2.046, 3.477], [4.767, 8.0, 7.886], [5.698, 1.602, 1.468], [4.598, 4.039, 8.993], [2.545, 7.513, 5.641], [1.706, 6.254, 3.417], [9.353, 5.354, 2.012], [1.283, 2.757, 4.307], [10.657, 5.051, 7.37], [7.092, 9.249, 7.916], [6.026, 1.056, 8.892], [3.087, 0.273, 4.487], [3.208, 5.98, 8.155], [0.17, 8.511, 4.21], [7.165, 6.559, 0.41], [3.078, 8.881, 9.349], [9.835, 5.094, 9.733], [6.895, 5.161, 8.773], [5.541, 2.887, 6.631], [10.647, 7.293, 1.172], [4.877, 4.011, 1.198], [3.078, 2.268, 7.014], [6.091, 0.88, 4.928], [2.489, 3.907, 1.843], [6.954, 2.864, 10.525], [2.551, 8.364, 0.942], [8.652, 10.512, 4.093], [3.158, 8.541, 3.533], [5.193, 5.534, 6.629], [10.395, 10.055, 2.014], [6.474, 8.329, 4.922], [4.131, 5.899, 3.932], [7.266, 4.326, 4.761], [4.861, 10.461, 6.698], [10.211, 5.069, 4.393], [1.814, 9.647, 6.884], [4.472, 6.139, 10.685], [10.114, 2.399, 2.651], [0.959, 7.187, 8.844], [6.603, 10.071, 2.718], [7.132, 4.142, 2.049], [2.216, 4.586, 5.755], [5.651, 9.739, 10.474], [3.664, 10.608, 1.411], [8.738, 1.174, 9.701], [8.332, 9.482, 10.331], [8.316, 0.688, 1.431], [0.36, 0.226, 4.224], [3.083, 2.365, 10.665], [7.99, 0.736, 6.567], [9.357, 2.81, 5.243], [8.172, 3.194, 7.594], [0.547, 9.23, 10.413]], "Si": [[8.476, 8.947, 8.761], [0.609, 1.6, 3.301], [7.686, 0.501, 2.945], [6.25, 3.121, 1.192], [2.961, 7.041, 4.147], [9.869, 9.579, 3.459]]}}, "run_times": ["melt and quench on the learned potential PET-MAD-S 1.6 (with VASP's single points, to correct its pressure), 6 runs (98 to 103 atoms): 6,264 to 8,141 s each on 4 vCPUs (AMD EPYC).", "r²SCAN+rVV10 relaxation in VASP, 6 runs (98 to 103 atoms): 363 to 710 s each on 16 vCPUs (AMD EPYC).", "r²SCAN response to a field in VASP, 4 runs (100 to 103 atoms): 1,118 to 2,053 s each on 16 vCPUs (AMD EPYC).", "r²SCAN+rVV10 force constants in VASP, 4 runs (100 to 103 atoms): 500 to 836 s each on 16 vCPUs (AMD EPYC).", "r²SCAN+rVV10 elastic constants in VASP, 6 runs (98 to 103 atoms): 1,009 to 1,761 s each on 16 vCPUs (AMD EPYC).", "HSE06 levels in VASP, 4 runs (100 to 103 atoms): 172 to 270 s each on 16 vCPUs (AMD EPYC).", "r²SCAN optical spectrum in VASP, 4 runs (100 to 103 atoms): 547 to 976 s each on 16 vCPUs (AMD EPYC)."]}